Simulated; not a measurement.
{"formula": "Co3Sn5Ge", "space_group": "C2/m", "property": "relaxed structure and formation energy", "method": {"name": "r²SCAN", "program": "dft", "known_error": "On magnetic metals in our tests, it missed measured formation enthalpies by 0.08 eV per atom and volumes by 2% on average. Its competing phases and elements may have used any of our builds. Put on one zero, their energies agreed within 0.13 meV per atom in nine of ten, but about one magnetic run in fifty ended in another state."}, "notes": ["A learned potential took the relaxation's first steps, and DFT finished it. No distortion of lower symmetry was looked for, except any that an order of spins or orbitals brings, so the crystal may be unstable against one.", "The values with spin–orbit coupling rest on a further run, with no atom moved and the spins started along c. All the others leave it out.", "The hull is built from a list of measured and predicted phases of these elements, in the same method. Most of those were relaxed by a learned potential and then loosely by DFT, which in a few left the potential's cell as it was.", "In our tests the cohesive energies of 22 transition metals missed by 0.4 eV per atom on average, and a compound carries its elements' errors in proportion.", "The states at the Fermi level are averaged over about 0.1 eV.", "A label such as Co1 counts that element's sites, in the structure's order.", "Our list of phases has no other structure of this formula, so none was compared.", "r²SCAN puts the magnetic metals Cr, Fe and Co too low in energy beside many of their compounds, so one that has been made can seem unstable, most of all where that element is among its competing phases. In our tests, the formation energies of CoSb, Co₂P, Zr₂Co, HfCo₂, FeGe, FeSi and Cr₃Si lay about 0.1 to 0.2 eV per atom above measured ones, but those of Pt's alloys with Cr or Fe (CrPt₃, FePt, FePt₃ and Fe₃Pt) lay about as far below. r²SCAN puts grey tin, the reference for Sn, about 0.1 eV per atom too far below white tin, the metal (against the real difference in Mehl et al., arXiv:2010.07168). So a metal's formation energy can be about 0.1 eV too high for each Sn atom, as our fit to measured intermetallics also finds, with a wide scatter. That changes its energy above the hull only where elemental Sn is a competing phase.", "r²SCAN can give a metal moments that are too large, or that the real one lacks, and can choose the wrong order."], "structure": {"cell": {"a": 10.832, "b": 8.729, "c": 9.088, "beta": 120.25}, "sites": [["Co", "2a", 0, 0, 0], ["Co", "2c", 0, 0, 0.5], ["Co", "4i", 0.3016, 0, 0.3151], ["Co", "4i", 0.3372, 0, 0.8264], ["Sn", "4g", 0, 0.2841, 0], ["Sn", "4i", 0.2337, 0, 0.0115], ["Sn", "4i", 0.4413, 0, 0.6358], ["Sn", "8j", 0.1732, 0.2178, 0.6601], ["Ge", "4i", 0.0853, 0, 0.3042]], "relaxed_in": "r²SCAN", "before_relaxation": {"source": "a calculated one from the Alexandria database", "space_group": "C2/m", "cell": {"a": 10.907, "b": 8.754, "c": 9.136, "beta": 120.39}, "sites": [["Co", "2a", 0, 0, 0], ["Co", "2c", 0, 0, 0.5], ["Co", "4i", 0.2984, 0, 0.3132], ["Co", "4i", 0.3393, 0, 0.8279], ["Sn", "4g", 0, 0.2843, 0], ["Sn", "4i", 0.2338, 0, 0.0097], ["Sn", "4i", 0.4419, 0, 0.6366], ["Sn", "8j", 0.1742, 0.215, 0.6591], ["Ge", "4i", 0.083, 0, 0.3052]]}}, "values": {"formation_energy_eV_per_atom": 0.086, "energy_above_hull_meV_per_atom": 110, "cohesive_energy_eV_per_atom": 3.73, "band_gap_eV": 0.0, "states_at_fermi_level_per_eV_per_atom": 0.25, "unenhanced_sommerfeld_coefficient_mJ_per_K2_per_mol_of_atoms": 0.6, "density_g_per_cm3": 7.54, "volume_Å3_per_atom": 20.62, "magnetic_order": "ferromagnetic", "kind_of_order_is_decided_in_this_method": true, "net_moment_μB_per_formula_unit": 1.9, "formation_energy_with_spin_orbit_eV_per_atom": 0.088, "band_gap_with_spin_orbit_eV": 0.0, "states_at_fermi_level_with_spin_orbit_per_eV_per_atom": 0.26, "dimensions_of_bonding": 3, "is_polar": false, "nearest_neighbours_Å": {"Co–Ge": 2.3, "Co–Sn": 2.45}, "neighbours": {"Co1 and Co2": "2 Ge at 2.38 to 2.43 Å and 4 Sn at 2.48 to 2.55 Å", "Co3": "1 Ge at 2.30 Å and 5 Sn at 2.47 to 2.59 Å", "Co4": "6 Sn (1 at 2.45, 1 at 2.50 and 4 at 2.52 Å) [octahedron, angles 83 to 98°]", "Sn1 and Sn4": "3 Co at 2.48 to 2.55 Å", "Sn2": "3 Co (1 at 2.45, 1 at 2.47 and 1 at 2.48 Å)", "Sn3": "3 Co (1 at 2.50, 1 at 2.52 and 1 at 2.59 Å) [distorted trigonal plane]", "Ge": "3 Co (1 at 2.30, 1 at 2.38 and 1 at 2.43 Å)"}, "shortest_distances_of_other_pairs_Å": {"Co–Co": 3.07, "Sn–Ge": 3.19, "Sn–Sn": 3.3}, "lowest_mixture_of_other_formulas": [{"formula": "Sn", "share_of_atoms": 0.556}, {"formula": "CoGe", "space_group": "Pnma", "share_of_atoms": 0.222, "formation_energy_eV_per_atom": -0.104, "structure_is_by_analogy": true}, {"formula": "Co", "share_of_atoms": 0.222}], "energy_above_that_mixture_meV_per_atom": 110}, "notes_on_the_results": {"notes": ["The formation energy is relative to ferromagnetic fcc Co (lower in r²SCAN than its usual form), grey Sn and diamond Ge.", "Its electrons could fill whole bands, but these overlap the next by at least 0.80 eV."]}, "run_times": {"relaxation_and_ground_state": ["The learned potential PET-OMat, first guess at the structure, which DFT may not use (18 atoms): 9 s on 4 vCPUs (AMD EPYC).", "r²SCAN single point (18 atoms, 32 k-points, spin-polarised): 43 s on 4 vCPUs (AMD EPYC).", "r²SCAN single point, 33 runs: from 13 s (18 atoms, 147 k-points, light settings) to 4.7 min (72 atoms, 96 k-points, spin-polarised) on 16 vCPUs, summing to 33 min.", "r²SCAN relaxation, 7 runs (spin-polarised): from 48 s (18 atoms, 120 k-points, 5 steps) to 8.9 min (72 atoms, 96 k-points, 5 steps) on 16 vCPUs (AMD EPYC), summing to 26 min.", "r²SCAN single point, 2 runs (18 atoms, 147 k-points, spin-polarised, light settings): 7.0 to 9.4 min each on 16 vCPUs (AMD EPYC).", "r²SCAN single point with band energies, 3 runs (18 atoms, 384 k-points, spin-polarised): from 80 s (bands at 30 k-points) to 2.2 min (bands at 164 k-points) on 16 vCPUs (AMD EPYC), summing to 5.2 min.", "r²SCAN single point with density of states (18 atoms, 60 k-points, 480-point k-mesh for the density of states, spin-polarised): 48 s on 16 vCPUs (AMD EPYC).", "r²SCAN+SOC single point with density of states (18 atoms, 60 k-points, 480-point k-mesh for the density of states): 2.8 min on 16 vCPUs (AMD EPYC).", "Together these used 23 vCPU-hours."]}}